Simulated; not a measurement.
{"formula": "Ca5Al6O14", "space_group": "Cmc2_1", "property": "refractive index and optical absorption", "method": {"name": "r²SCAN by independent particles, moved to HSE06's gap, without excitons, local fields, phonons or spin–orbit coupling", "program": "dft", "known_error": "In our tests on 54 crystals with direct gaps over 1.2 eV, it missed the refractive index measured below the gap by 3% on average, while Abbe numbers were about a quarter too high, and absorption near the edge was often only half the measured."}, "notes": ["The remaining notes are on the crystal's structure and ground state.", "The gap in r²SCAN is typically 20 to 30% too narrow, by our tests."], "values": {"refractive_index_at_long_wavelengths": 1.67, "electronic_permittivity": 2.8, "refractive_index_at_589_nm": 1.69, "birefringence_at_long_wavelengths": 0.002, "birefringence_at_589_nm": 0.003, "abbe_number": 56, "onset_of_direct_absorption_at_1_per_μm_eV": 6.17, "onset_above_band_gap_eV": 0.18, "onset_of_direct_absorption_at_10_per_μm_eV": 7.19, "direct_absorption_at_589_nm_per_μm": 0, "efficiency_of_an_ideal_solar_cell_0.5_μm_thick_by_direct_absorption_percent": 0.0}, "structure": {"cell": {"a": 11.264, "b": 10.977, "c": 10.283}, "sites": [["Ca", "4a", 0, 0.0245, 0], ["Ca", "8b", 0.1416, 0.3182, 0.0423], ["Ca", "8b", 0.1586, 0.3936, 0.4917], ["Al", "4a", 0, 0.201, 0.3019], ["Al", "4a", 0, 0.4988, 0.7785], ["Al", "8b", 0.1435, 0.1459, 0.7325], ["Al", "8b", 0.2442, 0.0985, 0.2657], ["O", "4a", 0, 0.1272, 0.6737], ["O", "4a", 0, 0.1987, 0.1329], ["O", "4a", 0, 0.3544, 0.3528], ["O", "4a", 0, 0.4929, 0.1093], ["O", "8b", 0.1271, 0.4358, 0.8562], ["O", "8b", 0.1263, 0.1317, 0.3703], ["O", "8b", 0.1593, 0.1488, 0.9015], ["O", "8b", 0.2152, 0.2767, 0.6656], ["O", "8b", 0.2261, 0.0249, 0.6566]], "relaxed_in": "r²SCAN", "starting_structure": "a measured one from the Crystallography Open Database"}, "ground_state": {"method": "r²SCAN", "program": "dft", "energy_above_hull_meV_per_atom": 0, "magnetic_order": "none"}, "notes_on_the_results": {"notes": ["Every transition is moved up by 1.00 eV, which makes the least direct gap 6.00 eV, as in HSE06. That is also its band gap, to within 0.02 eV.", "The transition across r²SCAN's least direct gap, at Γ, is weak: its Kane energy 2|p|²/m is 0.97 eV, as a mean over polarisations (0.00 along a, 2.9 along b and 0.00 along c). The first transition at that point whose mean Kane energy is 1 eV or more lies 0.20 eV higher.", "Some polarisation reaches 1 per μm at 6.02 eV, and at 6.46 eV all of them do, a spread of 0.44 eV. By axis, it is first reached at 6.21 eV along a, 6.02 eV along b and 6.46 eV along c.", "Up to 13 eV, the mean ε₂, smoothed, has a peak of 3.6 at 10.7 eV.", "The onsets share the error of HSE06's gap. In our tests on crystals other than halides to which it gave 4 to 6 eV, HSE06 missed 14 measured band gaps by 0.4 eV on average, nearly always too narrow, and 28 edges of absorption by as much, either way."]}, "run_times": {"this_property": ["HSE06 single point (50 atoms, 8 k-points): 3.1 min on 16 vCPUs (Intel Xeon).", "r²SCAN single point with independent-particle optics, 2 runs (50 atoms, 32 k-points): 61 s (1 k-point for the optics, 140 empty bands) and 15 min (190 empty bands) on 16 vCPUs.", "Together these used 5.1 vCPU-hours."]}}